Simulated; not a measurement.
{"series": "Crystals of M2(C9H20N3)2(hmds)2 (C9H20N3 is CCN(CC)C(=[N-])N(CC)CC; hmds is C[Si](C)(C)[N-][Si](C)(C)C)", "what_changes": "the metal M, or the crystal's form", "about": "These values are gathered from the members' own records, and the series may have further members that aren't given here. A pair of members is compared in the methods that have both. The methods disagree on it if two put it in opposite orders, each by more than any stated margin, and it's otherwise too close to tell if one is within that margin. Signs are counted likewise. A percentage is null where the mean size is within the margin. Agreement between methods doesn't show that they're right.", "quantities": [{"quantity": "the static energy of sublimation, in kJ/mol", "methods_and_checks": ["Plane-wave PAW DFT in VASP 6.6.1, at 520 eV, without spin–orbit coupling. rev-vdW-DF2 relaxed the crystal, with its cell and in its starting symmetry unless a mode at Γ proved clearly unstable, and the free molecule. r²SCAN-D4, r²SCAN+rVV10 and, in all but the dearest crystals, PBE0-D4 are single points on those structures. The compound is taken to stay this crystal and to evaporate whole: melting, other crystal forms, the loss of a ligand and decomposition weren't calculated, so a value doesn't show that it can be sublimed. In a check against measurements, rev-vdW-DF2 met our marks for enthalpies and temperatures, but missed our mark for changes between like compounds. They're mostly halides, carbonyls, cyclopentadienyls and β-diketonates, with no amide or alkoxide. Some vibrations, single points and gases' shapes were redone after its first scores. On 69 measured crystals the enthalpy's mean error was 13% in rev-vdW-DF2, 13% in r²SCAN-D4, 19% in r²SCAN+rVV10 and 11% in PBE0-D4, with biases of +8%, +3%, +17% and +3%. Part of that is the measurements', as two of one compound differ by 13% on average, in the 39 that have several. In rev-vdW-DF2 the change between 92 like pairs was off by 14 kJ/mol (81% of its mean size), with the right sign in 40 of the 53 changes of 10 kJ/mol or more. On 29, the kelvins at which a measured pressure is reached were off by 8%, 12%, 8% and 12%, in that order of methods, and the pressures by a mean 1.0, 1.6, 1.0 and 1.7 powers of ten. For the 16 metal-organics, hypothetical packings included, log10 of the calculated pressure over the measured one averaged +1.2, +1.9, +0.1 and +2.4, and 9 M(acac)3's entropies of sublimation were 12 to 20% too high, which r²SCAN+rVV10's high enthalpies offset. Hypothetical packings were off by 24% in 25 enthalpies and 15% in 6 temperatures, in rev-vdW-DF2. The worst temperature, ZrBr4's, was off by -44%."], "members": [{"member": "Mn2(C9H20N3)2(hmds)2 in P-1, COD 4302929", "note": "In the relaxed crystal Mn to Mn (bridged, and perhaps no bond) is over 4% from the measured length, so the spin, the functional or the measured structure may be wrong.", "rev-vdW-DF2": 192.3, "r²SCAN-D4": 165.2, "r²SCAN+rVV10": 193.6, "PBE0-D4": 159.5}, {"member": "Fe2(C9H20N3)2(hmds)2 in P-1, COD 4302930", "note": "In the relaxed crystal Fe to Fe (bridged, and perhaps no bond) is over 4% from the measured length, so the spin, the functional or the measured structure may be wrong.", "rev-vdW-DF2": 191.8, "r²SCAN-D4": 163.9, "r²SCAN+rVV10": 193.3, "PBE0-D4": 155.6}, {"member": "Co2(C9H20N3)2(hmds)2 in P-1, COD 4302931", "note": "In the relaxed crystal Co to Co (bridged, and perhaps no bond) is over 4% from the measured length, so the spin, the functional or the measured structure may be wrong. The crystal has no energy in PBE0-D4, whose run failed.", "rev-vdW-DF2": 179.1, "r²SCAN-D4": 153.2, "r²SCAN+rVV10": 181.8}, {"member": "Zn2(C9H20N3)2(hmds)2 in P-1, COD 4302932", "rev-vdW-DF2": 180.7, "r²SCAN-D4": 153.1, "r²SCAN+rVV10": 180.4, "PBE0-D4": 148.3}], "agreement": {"margin": 2.0, "all methods": {"on_each_member's_sign": {"agree": 4, "disagree": 0}, "on_each_pair's_order": {"agree": 4, "disagree": 0, "too_close_to_tell": 2}}, "r²SCAN-D4 against rev-vdW-DF2": {"on_each_member's_sign": {"agree": 4, "disagree": 0}, "on_each_pair's_order": {"agree": 4, "disagree": 0, "too_close_to_tell": 2}, "mean_difference": -27.1, "mean_absolute_difference_as_percent_of_the_mean_size": 14.6, "mean_absolute_difference_in_changes_between_members_as_percent_of_their_mean_size": 12.8}, "r²SCAN+rVV10 against rev-vdW-DF2": {"on_each_member's_sign": {"agree": 4, "disagree": 0}, "on_each_pair's_order": {"agree": 4, "disagree": 0, "too_close_to_tell": 2}, "mean_difference": 1.3, "mean_absolute_difference_as_percent_of_the_mean_size": 0.8, "mean_absolute_difference_in_changes_between_members_as_percent_of_their_mean_size": 18.1}, "PBE0-D4 against rev-vdW-DF2": {"on_each_member's_sign": {"agree": 3, "disagree": 0}, "on_each_pair's_order": {"agree": 2, "disagree": 0, "too_close_to_tell": 1}, "mean_difference": -33.8, "mean_absolute_difference_as_percent_of_the_mean_size": 18.0, "mean_absolute_difference_in_changes_between_members_as_percent_of_their_mean_size": 32.8}}}]}